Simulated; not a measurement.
{"formula": "Ca5Mn4O9", "space_group": "Cm", "property": "relaxed structure and formation energy", "method": {"name": "r²SCAN+U (U = 1.7 eV on Mn)", "program": "dft", "known_error": "On oxides and halides with a U in our tests, it missed measured formation enthalpies by 0.03 eV per atom and volumes by 1% on average. Its competing phases and elements may have used any of our builds. Put on one zero, their energies agreed within 0.13 meV per atom in nine of ten, but about one magnetic run in fifty ended in another state."}, "notes": ["A learned potential took the relaxation's first steps, and DFT finished it. No distortion of lower symmetry was looked for, except any that an order of spins or orbitals brings, so the crystal may be unstable against one.", "The hull is built from a list of measured and predicted phases of these elements, in the same method. Most of those were relaxed by a learned potential and then loosely by DFT, which in a few left the potential's cell as it was.", "The energies of the metals with a U, and of O₂, F₂ and Cl₂, each have a shift that is fitted to measured formation enthalpies.", "A label such as Ca1 counts that element's sites, in the structure's order.", "The formation energy is relative to fcc Ca, Mn's fitted energy and O₂'s fitted energy.", "Our list of phases has no other structure of this formula, so none was compared.", "The relaxed crystal is itself among the listed phases, one from the Materials Project.", "Its gap is called direct or indirect in the zone of the magnetic cell, which is twice as large as the crystal's primitive cell and folds its bands.", "In our tests on oxides of divalent Mn or Ni, the gap in r²SCAN with a U was mostly too narrow, by up to 1.8 eV.", "r²SCAN+U can choose the wrong magnetic order, or give one to a crystal that really has none."], "caution": "Some of these results are doubtful; see the notes after them.", "values": {"formation_energy_eV_per_atom": -2.681, "energy_above_hull_meV_per_atom": 24, "band_gap_eV": 3.06, "gap_is_direct": false, "least_direct_gap_eV": 3.1, "density_g_per_cm3": 4.18, "volume_Å3_per_atom": 12.45, "magnetic_order": "antiferromagnetic", "kind_of_order_is_decided_in_this_method": true, "net_moment_μB_per_formula_unit": 0.0, "dimensions_of_bonding": 3, "is_polar": true, "nearest_neighbours_Å": {"Mn–O": 2.2, "Ca–O": 2.31}, "neighbours": {"Ca1, Ca2, Ca3, Ca4 and Ca5": "6 O at 2.31 to 2.39 Å [CaO₆ octahedron]", "Mn1, Mn2 and Mn3": "6 O at 2.20 to 2.36 Å [MnO₆ octahedron, angles 86 to 95°]", "Mn4": "6 O (2 at 2.28, 2 at 2.29 and 2 at 2.30 Å) [MnO₆ octahedron]", "O1": "5 Mn (1 at 2.20, 2 at 2.30 and 2 at 2.32 Å) and 1 Ca at 2.31 Å", "O2": "2 Mn at 2.29 Å and 4 Ca (2 at 2.34 and 2 at 2.38 Å)", "O3, O6, O7 and O9": "3 Mn at 2.23 to 2.32 Å and 3 Ca at 2.34 to 2.38 Å", "O4": "6 Ca (3 at 2.35, 2 at 2.37 and 1 at 2.39 Å)", "O5": "4 Mn (2 at 2.24, 1 at 2.28 and 1 at 2.36 Å) and 2 Ca at 2.32 Å", "O8": "1 Mn at 2.28 Å and 5 Ca (2 at 2.34, 2 at 2.35 and 1 at 2.39 Å)"}, "shortest_distances_of_other_pairs_Å": {"Ca–Mn": 3.16, "Mn–Mn": 3.2, "Ca–Ca": 3.28}, "lowest_mixture_of_other_formulas": [{"formula": "CaO", "space_group": "Fm-3m", "share_of_atoms": 0.556, "formation_energy_eV_per_atom": -3.293, "structure_is_from": "the Materials Project"}, {"formula": "MnO", "space_group": "Fm-3m", "share_of_atoms": 0.444, "formation_energy_eV_per_atom": -1.97, "structure_is_from": "the Materials Project"}], "energy_above_that_mixture_meV_per_atom": 24}, "structure": {"cell": {"a": 16.954, "b": 3.287, "c": 9.811, "beta": 124.94}, "sites": [["Ca", "2a", 0, 0, 0], ["Ca", "2a", 0.0028, 0, 0.6568], ["Ca", "2a", 0.3289, 0, 0.6568], ["Ca", "2a", 0.3364, 0, 0.3233], ["Ca", "2a", 0.6697, 0, 0.9921], ["Mn", "2a", 0.0048, 0, 0.3268], ["Mn", "2a", 0.3333, 0, 0.9914], ["Mn", "2a", 0.6666, 0, 0.6567], ["Mn", "2a", 0.667, 0, 0.3265], ["O", "2a", 0.1632, 0, 0.4864], ["O", "2a", 0.1682, 0, 0.1658], ["O", "2a", 0.1711, 0, 0.8216], ["O", "2a", 0.5008, 0, 0.8263], ["O", "2a", 0.5027, 0, 0.17], ["O", "2a", 0.5064, 0, 0.4909], ["O", "2a", 0.829, 0, 0.8292], ["O", "2a", 0.8309, 0, 0.4881], ["O", "2a", 0.8383, 0, 0.1536]], "relaxed_in": "r²SCAN+U (U = 1.7 eV on Mn)", "before_relaxation": {"source": "a calculated one from the Materials Project", "space_group": "Cm", "cell": {"a": 17.123, "b": 3.33, "c": 9.903, "beta": 124.83}, "sites": [["Ca", "2a", 0, 0, 0], ["Ca", "2a", 0.0026, 0, 0.6564], ["Ca", "2a", 0.3283, 0, 0.6564], ["Ca", "2a", 0.3355, 0, 0.3228], ["Ca", "2a", 0.6694, 0, 0.9907], ["Mn", "2a", 0.0037, 0, 0.3263], ["Mn", "2a", 0.3333, 0, 0.9913], ["Mn", "2a", 0.6661, 0, 0.6557], ["Mn", "2a", 0.6667, 0, 0.3261], ["O", "2a", 0.1625, 0, 0.4862], ["O", "2a", 0.1677, 0, 0.1647], ["O", "2a", 0.1707, 0, 0.8206], ["O", "2a", 0.5008, 0, 0.8258], ["O", "2a", 0.5021, 0, 0.1695], ["O", "2a", 0.5055, 0, 0.4902], ["O", "2a", 0.8288, 0, 0.8292], ["O", "2a", 0.8301, 0, 0.4876], ["O", "2a", 0.8376, 0, 0.1533]]}}, "notes_on_the_results": {"notes": ["Through their 6 O, Ca1, Ca3 and Ca4 each share edges with 7 Ca and 5 Mn, and corners with 3 Ca (Ca–O–Ca 178 to 180°) and 3 Mn. Through its 6 O, Ca2 shares edges with 9 Ca and 3 Mn, and corners with 2 Ca (Ca–O–Ca 179°) and 4 Mn. Through its 6 O, Ca5 shares edges with 8 Ca and 4 Mn, and corners with 1 Ca (Ca–O–Ca 180°) and 5 Mn. Through its 6 O, each Mn shares edges with 4 to 7 Ca and 5 to 8 Mn, and corners with 3 to 6 Ca and 0 to 3 Mn (Mn–O–Mn 176 to 177°).", "In its magnetic order, a distortion shifts atoms by up to 0.02 Å, which is averaged out in the structure that is given.", "Occupations of the d shells' natural orbitals, out of 1 for each spin, with U = 1.7 eV on Mn: Mn1, majority 1.00 × 4, 0.99 and minority 0.09 × 2, 0.03 × 3; Mn2, majority 1.00 × 4, 0.99 and minority 0.09 × 2, 0.03 × 3; Mn3, majority 1.00 × 3, 0.99 × 2 and minority 0.10, 0.09, 0.03 × 3; Mn4, majority 1.00 × 3, 0.99 × 2 and minority 0.09 × 2, 0.03 × 3."]}, "run_times": {"relaxation_and_ground_state": ["The learned potential PET-OMat, first guess at the structure, which DFT may not use (18 atoms): 11 s on 4 vCPUs (Intel Xeon).", "r²SCAN+U single point, 10 runs (18 atoms, spin-polarised): from 13 s (48 k-points, light settings) to 27 s (60 k-points, light settings) on 4 vCPUs (AMD EPYC), summing to 3.6 min.", "r²SCAN+U single point, 32 runs (spin-polarised): from 13 s (36 atoms, 24 k-points, light settings) to 79 s (36 atoms, 96 k-points) on 16 vCPUs, summing to 14 min.", "r²SCAN+U relaxation, 4 runs (spin-polarised, 4 steps): from 16 s (18 atoms, 48 k-points) to 2.3 min (36 atoms, 96 k-points) on 16 vCPUs (AMD EPYC), summing to 3.9 min.", "r²SCAN+U single point with band energies, 2 runs (36 atoms, 96 k-points, spin-polarised): 74 s (bands at 14 k-points) and 2.9 min (bands at 116 k-points) on 16 vCPUs (AMD EPYC).", "Together these used 6.1 vCPU-hours."]}}